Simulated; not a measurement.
{"formula": "Rb2AuTaSe4", "space_group": "Fddd", "property": "electric field gradients and quadrupole couplings", "method": {"name": "r²SCAN+rVV10", "program": "dft", "known_error": "These runs use's own PAW data, which differ from the ground state's."}, "notes": ["The gradients are for atoms at rest. Vzz is the tensor's principal value of largest size. A coupling is the size of eQVzz/h, for the isotope's tabulated quadrupole moment Q (Stone, IAEA, INDC(NDS)-0833, 2021).", "Spin–orbit coupling is left out, which can move the gradients at and beside Au and Ta. In our tests it moved some heavy elements' by next to nothing, and Bi's in Bi₂Se₃ by over half.", "The remaining notes are on the crystal's structure and ground state.", "The gap in r²SCAN+rVV10 is typically 20 to 30% too narrow, by our tests."], "values": {"sites": {"Rb": {"Vzz_1e21_V_per_m2": 0.93, "asymmetry": 0.06, "isotope": "87Rb", "quadrupole_coupling_size_MHz": 2.99, "highest_NQR_line_MHz": 1.5}, "Au": {"Vzz_1e21_V_per_m2": -13.2, "asymmetry": 0.13, "Vzz_axis": "along a", "isotope": "197Au", "quadrupole_coupling_size_MHz": 174, "highest_NQR_line_MHz": 87.4}, "Ta": {"Vzz_1e21_V_per_m2": 3.46, "asymmetry": 0.24, "isotope": "181Ta", "quadrupole_coupling_size_MHz": 265, "highest_NQR_line_MHz": 56.5}, "Se": {"Vzz_1e21_V_per_m2": 17.0, "asymmetry": 0.36}}}, "structure": {"origin_choice": 2, "cell": {"a": 5.951, "b": 13.871, "c": 24.196}, "sites": [["Rb", "16g", 0.125, 0.125, 0.4427], ["Au", "8a", 0.125, 0.125, 0.125], ["Ta", "8b", 0.125, 0.125, 0.625], ["Se", "32h", 0.0977, 0.2713, 0.934]], "relaxed_in": "r²SCAN+rVV10", "starting_structure": "a guess, made by putting other elements into another crystal's structure, and relaxing or resizing it with learned potentials"}, "ground_state": {"method": "r²SCAN+rVV10", "program": "dft", "energy_above_hull_meV_per_atom": 3, "magnetic_order": "none"}, "notes_on_the_results": {"notes": ["By Löwdin's projections in the DFT code, Au's d orbitals hold 9.71 electrons, and dxy + dx²−y² − (dxz + dyz)/2 − dz² is +0.06, with z along the axis of Vzz. These counts move charge from anions to cations, so they compare only between sites with like neighbours, and to about 0.03 electron. A positive imbalance makes Vzz more positive, but uneven p orbitals, which aren't counted, often outweigh it.", "The gradient at Au is less sure than the known error says. Those of linear gold(I) were 11 to 38% too small, and those of square-planar gold(III) up to 1.9 mm/s off, most of all where the measured one is near zero."]}, "run_times": {"this_property": ["r²SCAN+rVV10 single point with electric field gradients (16 atoms, 80 k-points): 48 s on 4 vCPUs (Intel Xeon).", "r²SCAN+rVV10 single point (16 atoms, 80 k-points): 28 s on 16 vCPUs (Intel Xeon).", "Together these used 11 vCPU-minutes."]}}